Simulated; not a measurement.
{"formula": "KBN2H6", "space_group": "P2_1", "property": "band gap under pressure", "method": {"name": "r²SCAN+rVV10, from cells of slightly less and more volume with the shape and atoms relaxed, at 0 K", "program": "dft", "known_error": "In our tests of r²SCAN on nine mostly stiff crystals without moments, the gap's dE/d ln V was on average 1.0 eV from the measured one and its dE/dP 7 meV per GPa, though a soft crystal's error per GPa can be many times that."}, "notes": ["The remaining notes are on the crystal's structure and ground state.", "The gap in r²SCAN+rVV10 is typically 20 to 30% too narrow, by our tests."], "caution": "The crystal's structure or ground state is in some doubt; see the notes after the results.", "values": {"gap_slope_with_pressure_meV_per_GPa": 213, "gap_slope_with_log_volume_eV": -3.5, "least_direct_gap_slope_with_log_volume_eV": -3.64, "hydrostatic_bulk_modulus_GPa": 16.4}, "structure": {"cell": {"a": 5.607, "b": 6.34, "c": 5.451, "beta": 109.53}, "sites": [["K", "2a", 0.23, 0, 0.1297], ["B", "2a", 0.3913, 0.5028, 0.2089], ["N", "2a", 0.0598, 0.6345, 0.3695], ["N", "2a", 0.1866, 0.446, 0.3259], ["H", "2a", 0.1036, 0.0911, 0.6015], ["H", "2a", 0.1679, 0.7065, 0.5377], ["H", "2a", 0.26, 0.3681, 0.4984], ["H", "2a", 0.2959, 0.5616, -0.0193], ["H", "2a", 0.4743, 0.8484, 0.7847], ["H", "2a", 0.4688, 0.1484, 0.6714]], "relaxed_in": "r²SCAN+rVV10", "starting_structure": "a calculated one from the Materials Cloud three-dimensional crystals database, as copied in the data set Massive Atomic Diversity"}, "ground_state": {"method": "r²SCAN+rVV10", "program": "dft", "energy_above_hull_meV_per_atom": 211, "band_gap_eV": 4.99, "magnetic_order": "none"}, "notes_on_the_results": {"notes": ["With 2% less and more volume (steps of 0.02 in ln V), and the shape and atoms relaxed, the pressure changes by +0.36 and −0.30 GPa, which is a bulk modulus of 16.4 GPa. Each 1% of volume changes a by 0.16%, b by 0.04% and c by 0.79%, and the angles too.", "The r²SCAN+rVV10 gap changes by +71 meV when squeezed and by −69 meV when stretched, so dE/d ln V is −3.50 eV and dE/dP is 213.4 meV per GPa.", "The least direct gap changes by +74 meV when squeezed and by −71 meV when stretched, so its dE/d ln V is −3.64 eV and its dE/dP is 221.9 meV per GPa.", "The remaining notes are on the crystal's structure and ground state.", "The crystal's relaxation moved far from the starting structure.", "The crystal's strongest bonds, judged by their lengths, formed layers before its relaxation, and now form a three-dimensional network."]}, "run_times": {"this_property": ["r²SCAN+rVV10 relaxation in a fixed cell, 9 runs (20 atoms, 192 k-points): from 13 s (1 step) to 38 s (9 steps) on 16 vCPUs (Intel Xeon), summing to 3.4 min.", "r²SCAN+rVV10 single point with band energies, 3 runs (20 atoms, 48 k-points, bands at 74 k-points): 10 to 13 s each on 16 vCPUs (Intel Xeon), summing to 33 s.", "Together these used 63 vCPU-minutes."]}}